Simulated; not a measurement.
{"formula": "CrNi2", "space_group": "C2/m", "property": "magnetic ground state among collinear orders", "method": {"name": "r²SCAN", "program": "dft", "known_error": "On metals of V to Ni other than oxides and halides in our tests, it told rightly whether a magnet has a net moment or is an antiferromagnet in 82 of 96, made strong magnets' net moments 14% too large on average, and gave moments to 13 of 22 that have no magnetic order. Its competing phases and elements may have used any of our builds. Put on one zero, their energies agreed within 0.13 meV per atom in nine of ten, but about one magnetic run in fifty ended in another state."}, "notes": ["The moments are spins alone, and a site's is that within a sphere whose radius is about 0.4 of its atom's shortest bond.", "A label such as Ni1 counts that element's sites, in the structure's order.", "Moments that are too large can reverse the polarisation's sign, as they do in iron.", "r²SCAN puts the magnetic metals Cr, Fe and Co too low in energy beside many of their compounds, so one that has been made can seem unstable, most of all where that element is among its competing phases.", "In our tests r²SCAN made most magnetic metals' net moments too large, a few by over half. A weak moment can be several times too large, and even a large one may not be real.", "r²SCAN's large moments on Cr made several metals' volumes over 5% too large in our tests."], "caution": "Some of these results are doubtful; see the notes after them.", "structure": {"cell": {"a": 9.286, "b": 2.508, "c": 5.992, "beta": 105.27}, "sites": [["Cr", "4i", 0.0251, 0, 0.3002], ["Ni", "4i", 0.3032, 0, 0.3613], ["Ni", "4i", 0.3579, 0, 0.9706]], "relaxed_in": "r²SCAN", "starting_structure": "a calculated one from the Alexandria database"}, "values": {"magnetic_order": "ferrimagnetic", "kind_of_order_is_decided_in_this_method": false, "net_moment_μB_per_formula_unit": 0.38, "magnetisation_T": 0.13, "site_moments_μB": {"Cr": [2.51, -2.51], "Ni1": [0.23, 0.02], "Ni2": [0.31, 0.28]}, "spin_polarisation_at_fermi_level_percent": -24, "list_of_orders": [{"order": "the ground state's order (spins opposed in all of the Cr–Cr pairs at 2.51 Å, all at 2.56 Å and none at 3.49 Å)", "energy_meV_per_magnetic_atom": -378}, {"order": "spins opposed in all of the Cr–Cr pairs at 2.51 Å, all at 2.56 Å and all at 3.49 Å", "energy_meV_per_magnetic_atom": -369}, {"order": "spins opposed in all of the Cr–Cr pairs at 2.51 Å, none at 2.56 Å and none at 3.49 Å", "energy_meV_per_magnetic_atom": -290}, {"order": "spins opposed in none of the Cr–Cr pairs at 2.51 Å, all at 2.56 Å and all at 3.49 Å", "energy_meV_per_magnetic_atom": -178}, {"order": "parallel spins", "energy_meV_per_magnetic_atom": 0}]}, "ground_state": {"method": "r²SCAN", "program": "dft", "energy_above_hull_meV_per_atom": 60}, "notes_on_the_results": {"notes": ["By their coarse meshes of k-points, the list's energies can be several meV off.", "The polarisation is averaged over about 0.1 eV, and is negative since it favours the minority spin.", "Another structure of this formula, one from the Materials Project in space group Immm, lies 48 meV per atom below the crystal.", "The magnetic order is undecided, since the lowest states are too close to rank with confidence. One of them has opposed spins and no net moment, and the values are for another. Spins are opposed in all of the Cr–Cr pairs at 2.51 Å and in all at 2.56 Å.", "This is the lowest state found from 43 collinear starts. The list's distances and energies, per Cr, are from rougher runs with fewer k-points, on one structure close to the final one. With the two compared states relaxed and with the full k-points, this state lies 314 meV per Cr below parallel spins. The list leaves out further states, from −133 up.", "In its magnetic order, a distortion shifts atoms by up to 0.02 Å, which is averaged out in the structure that is given."]}}